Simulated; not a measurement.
{"material": "amorphous SiO₂ on Ga₂AsP", "family": "amorphous insulators on silicon, germanium and other cubic channels", "design": {"channel": "Ga2AsP", "host": "Si", "guest": null, "share": 0.5, "nitrogen": 0}, "what": "one periodic stack of amorphous SiO₂ and Ga₂AsP(001), with two interfaces", "formula": "Ga48As20O106P20Si47", "method": "A stack is periodic, with two abrupt interfaces on Ga₂AsP(001), and has no native oxide, interlayer, hydrogen or fixed charge. Both of the channel's faces end in Ga. The insulator has just enough extra anions to take the electrons of the faces' cut bonds. The channel is an unstrained, ordered cell of eight atoms, and not a random alloy. The insulator was melted and quenched between the faces by the learned potential PET-MAD, with every mass set to 25 u, under restraints that keep the channel whole, its back bonds free of anions, the anions apart and the film unpolarised. Then r²SCAN relaxed it for up to about eight steps at one k-point, with the channel's inner planes held, and lined up the two sides by the potentials at their atoms. The insulator's edges are medians over 6 cells of the glass alone, which PET-MAD quenched and r²SCAN relaxed. They are from PBE0 with 1/ε∞ of exact exchange, in one snapshot of PET-MAD's zero-point and 300 K vibrations. The channel's edges are HSE06's at r²SCAN's lattice, with the valence edge raised as spin–orbit coupling raises r²SCAN's. The code is our DFT code, but for the channel's lattice and spin–orbit shift and the glass's ε∞, which are VASP's.", "check_against_measurements": {"summary": "This method failed its check, against internal photoemission from one group on 12 channels and photoemission from seven groups on silicon. Between channels, a change in the insulator's conduction edge over the channel's valence edge was 0.68 eV off (root mean square), where 0.5 was allowed and predicting no change gives 0.70. A change of insulator was 0.69 eV off for electrons, against 0.64, and 0.87 for holes, against 0.92. Without silica, both were about twice as far off as predicting no change. Against internal photoemission, the conduction edges of insulators other than silica lay 0.5 eV too low on silicon, on average, and 0.5 eV too high on germanium. Barriers for holes were 0.7 eV too high on average, and Al₂O₃'s and HfO₂'s on silicon 0.9 to 2.3 eV too high. Nine of the alloy channels weren't compared, SiGe among them. The channel's gap, which the barrier for electrons subtracts, is unchecked, as are the density, the permittivity and the bonds.", "properties": {}}, "caveats": ["The potential feels no long-range field, and it sets where the ions near the interface end up, and so the interface's dipole. Melting eight pairs again in r²SCAN moved their mean barriers by up to 0.7 eV, and the standard errors leave that out.", "A stack has a gap if r²SCAN gives it over 0.3 eV at its one k-point. The others are averaged in, and the mean is unsound if they are the majority.", "By our own rule, a cell is partly crystallised if its cations' strongest Bragg peak is over half a perfect crystal's. Glassy ones have 0.15 to 0.4 of it, and some lie between.", "The hybrid's gaps of these glasses can miss those of real films by about 2 eV either way. Silica's is 9.9 eV against a measured 8.9 (Afanas'ev and Stesmans, 2000)."], "this_stack": {"electron_barrier_ev": 3.361, "hole_barrier_ev": 4.654, "r2scan_gap_at_one_k_point_ev": 1.766}, "mean_of_all_stacks": {"electron_barrier_ev": 3.766, "hole_barrier_ev": 4.249, "percent_with_a_gap": 90.0}, "partly_crystallised": false, "strongest_bragg_peak_of_the_cations": 0.19, "mean_atom_of_the_channel_faces": {"bonds_to_insulator_anions": 1.812, "bonds_to_insulator_cations": 0.062, "bonds_along_the_face": 0.0, "share_with_under_four_bonds": 0.25}, "largest_force_left_ev_angstrom": 0.104, "quench_ps": 13.8, "structure_from_learned_potential": {"lattice_angstrom": [[11.115, 0.0, 0.0], [0.0, 11.115, 0.0], [0.0, 0.0, 32.386]], "sites_fractional": [["Ga", 0.0467, 0.0279, 0.4147], ["Ga", 0.2044, 0.2658, 0.4425], ["Ga", 0.0199, 0.5153, 0.4179], ["Ga", 0.2189, 0.7316, 0.4269], ["Ga", 0.5218, 0.0437, 0.4231], ["Ga", 0.8169, 0.2829, 0.4379], ["Ga", 0.4799, 0.4723, 0.4233], ["Ga", 0.7821, 0.7834, 0.4289], ["P", 0.1283, 0.3723, 0.383], ["As", 0.3652, 0.1424, 0.3884], ["P", 0.1297, 0.8682, 0.3806], ["As", 0.3756, 0.6273, 0.3863], ["P", 0.6403, 0.3676, 0.3914], ["As", 0.879, 0.1335, 0.3866], ["P", 0.6301, 0.8845, 0.3916], ["As", 0.8678, 0.6331, 0.3843], ["Ga", 0.0075, 0.2524, 0.3413], ["Ga", 0.2558, 0.0056, 0.3433], ["Ga", 0.003, 0.7503, 0.3408], ["Ga", 0.2501, 0.5012, 0.3427], ["Ga", 0.5091, 0.2466, 0.345], ["Ga", 0.7473, 0.0042, 0.3435], ["Ga", 0.5063, 0.7513, 0.3445], ["Ga", 0.7396, 0.4982, 0.344], ["P", 0.125, 0.125, 0.3003], ["As", 0.375, 0.375, 0.3003], ["P", 0.125, 0.625, 0.3003], ["As", 0.375, 0.875, 0.3003], ["P", 0.625, 0.125, 0.3003], ["As", 0.875, 0.375, 0.3003], ["P", 0.625, 0.625, 0.3003], ["As", 0.875, 0.875, 0.3003], ["Ga", 0.0044, 0.0, 0.2574], ["Ga", 0.2456, 0.25, 0.2574], ["Ga", 0.0044, 0.5, 0.2574], ["Ga", 0.2456, 0.75, 0.2574], ["Ga", 0.5044, 0.0, 0.2574], ["Ga", 0.7456, 0.25, 0.2574], ["Ga", 0.5044, 0.5, 0.2574], ["Ga", 0.7456, 0.75, 0.2574], ["P", 0.125, 0.375, 0.2145], ["As", 0.375, 0.125, 0.2145], ["P", 0.125, 0.875, 0.2145], ["As", 0.375, 0.625, 0.2145], ["P", 0.625, 0.375, 0.2145], ["As", 0.875, 0.125, 0.2145], ["P", 0.625, 0.875, 0.2145], ["As", 0.875, 0.625, 0.2145], ["Ga", 0.0044, 0.25, 0.1716], ["Ga", 0.2456, 0.0, 0.1716], ["Ga", 0.0044, 0.75, 0.1716], ["Ga", 0.2456, 0.5, 0.1716], ["Ga", 0.5044, 0.25, 0.1716], ["Ga", 0.7456, 0.0, 0.1716], ["Ga", 0.5044, 0.75, 0.1716], ["Ga", 0.7456, 0.5, 0.1716], ["P", 0.125, 0.125, 0.1287], ["As", 0.375, 0.375, 0.1287], ["P", 0.125, 0.625, 0.1287], ["As", 0.375, 0.875, 0.1287], ["P", 0.625, 0.125, 0.1287], ["As", 0.875, 0.375, 0.1287], ["P", 0.625, 0.625, 0.1287], ["As", 0.875, 0.875, 0.1287], ["Ga", 0.0051, 0.0031, 0.0845], ["Ga", 0.242, 0.2579, 0.0847], ["Ga", 0.0078, 0.4994, 0.0856], ["Ga", 0.2465, 0.7486, 0.0837], ["Ga", 0.5062, 0.9972, 0.0866], ["Ga", 0.7535, 0.2459, 0.0861], ["Ga", 0.5039, 0.4988, 0.0842], ["Ga", 0.7415, 0.7549, 0.0878], ["P", 0.1258, 0.3886, 0.0365], ["As", 0.3812, 0.1322, 0.047], ["P", 0.1105, 0.8677, 0.0408], ["As", 0.3928, 0.6388, 0.0388], ["P", 0.6304, 0.3669, 0.0461], ["As", 0.8863, 0.1358, 0.039], ["P", 0.6294, 0.8755, 0.0428], ["As", 0.8686, 0.6257, 0.0487], ["Ga", 0.9834, 0.2864, 0.9909], ["Ga", 0.256, 0.9915, 0.0133], ["Ga", 0.9563, 0.7452, 0.9954], ["Ga", 0.2414, 0.5411, 0.9989], ["Ga", 0.5421, 0.2184, 0.0025], ["Ga", 0.7451, 0.008, 0.0021], ["Ga", 0.5478, 0.7438, 0.9905], ["Ga", 0.7329, 0.509, 0.0061], ["Si", 0.4162, 0.3769, 0.9309], ["Si", 0.2138, 0.8717, 0.7867], ["O", 0.167, 0.53, 0.5907], ["O", 0.3982, 0.1856, 0.7518], ["O", 0.8893, 0.9818, 0.8273], ["O", 0.8373, 0.5187, 0.8231], ["O", 0.5994, 0.1629, 0.6331], ["Si", 0.3055, 0.6506, 0.8211], ["O", 0.575, 0.9055, 0.6474], ["O", 0.1149, 0.6197, 0.4442], ["O", 0.3002, 0.7952, 0.8174], ["O", 0.2685, 0.9963, 0.7688], ["Si", 0.7243, 0.7464, 0.7587], ["O", 0.8568, 0.8783, 0.9721], ["O", 0.1214, 0.3097, 0.5736], ["Si", 0.4898, 0.2946, 0.7402], ["Si", 0.9224, 0.5046, 0.9386], ["O", 0.7933, 0.7489, 0.7158], ["O", 0.4799, 0.0003, 0.7966], ["Si", 0.089, 0.4143, 0.6064], ["Si", 0.5496, 0.1777, 0.5108], ["Si", 0.9693, 0.8176, 0.6007], ["O", 0.0318, 0.1319, 0.7865], ["O", 0.5057, 0.4973, 0.4784], ["O", 0.6812, 0.0542, 0.6969], ["Si", 0.2272, 0.812, 0.6374], ["Si", 0.9666, 0.094, 0.5879], ["O", 0.3144, 0.9101, 0.541], ["O", 0.6423, 0.6165, 0.9779], ["O", 0.9111, 0.2645, 0.8811], ["O", 0.8502, 0.1633, 0.5697], ["Si", 0.5159, 0.5367, 0.8653], ["Si", 0.8911, 0.6837, 0.685], ["Si", 0.9371, 0.4688, 0.5042], ["O", 0.0687, 0.0965, 0.8672], ["O", 0.8505, 0.8184, 0.4776], ["O", 0.3636, 0.7913, 0.621], ["O", 0.8447, 0.2182, 0.7364], ["Si", 0.3679, 0.088, 0.7869], ["O", 0.5355, 0.5756, 0.5653], ["Si", 0.4251, 0.1521, 0.8716], ["O", 0.2054, 0.7099, 0.6712], ["O", 0.5586, 0.8086, 0.5776], ["O", 0.5283, 0.4257, 0.8338], ["O", 0.865, 0.3741, 0.5324], ["Si", 0.9824, 0.1593, 0.9033], ["O", 0.0078, 0.3943, 0.8268], ["Si", 0.6106, 0.3063, 0.8254], ["O", 0.8383, 0.1918, 0.4837], ["O", 0.6895, 0.7179, 0.5221], ["O", 0.2466, 0.1758, 0.655], ["O", 0.8436, 0.8287, 0.888], ["O", 0.2036, 0.5468, 0.7266], ["O", 0.2907, 0.4628, 0.9424], ["Si", 0.5099, 0.7935, 0.6242], ["Si", 0.3168, 0.7894, 0.5131], ["O", 0.759, 0.3402, 0.6487], ["O", 0.0091, 0.6766, 0.7129], ["O", 0.9134, 0.7596, 0.5579], ["Si", 0.7337, 0.6108, 0.8202], ["Si", 0.3874, 0.9216, 0.93], ["O", 0.1667, 0.105, 0.4368], ["O", 0.5067, 0.4748, 0.9104], ["O", 0.8627, 0.479, 0.8949], ["Si", 0.8038, 0.8767, 0.8434], ["O", 0.3049, 0.4666, 0.5263], ["O", 0.1164, 0.3631, 0.6524], ["O", 0.0621, 0.4544, 0.9383], ["O", 0.4967, 0.8411, 0.9481], ["O", 0.8672, 0.5942, 0.5007], ["O", 0.7488, 0.3236, 0.8364], ["O", 0.6748, 0.617, 0.7733], ["O", 0.379, 0.0386, 0.6056], ["O", 0.8492, 0.5477, 0.6753], ["O", 0.0718, 0.1908, 0.7088], ["Si", 0.168, 0.7498, 0.9302], ["Si", 0.6172, 0.3003, 0.6513], ["Si", 0.8257, 0.4649, 0.6349], ["O", 0.9212, 0.6432, 0.9514], ["Si", 0.1763, 0.4927, 0.9107], ["O", 0.3403, 0.3745, 0.4486], ["O", 0.6629, 0.2403, 0.5333], ["O", 0.0605, 0.0985, 0.5495], ["O", 0.2268, 0.6879, 0.5324], ["Si", 0.0259, 0.0352, 0.8243], ["O", 0.9095, 0.756, 0.6417], ["O", 0.5511, 0.6593, 0.6407], ["O", 0.4531, 0.7351, 0.5105], ["O", 0.4598, 0.3333, 0.9744], ["O", 0.1603, 0.6338, 0.8996], ["O", 0.947, 0.4484, 0.6083], ["O", 0.0516, 0.8422, 0.929], ["Si", 0.6163, 0.9654, 0.7944], ["Si", 0.9734, 0.1429, 0.7409], ["O", 0.3687, 0.5917, 0.7806], ["O", 0.5666, 0.287, 0.6979], ["O", 0.4966, 0.0634, 0.5358], ["O", 0.1693, 0.5918, 0.8208], ["O", 0.2003, 0.4142, 0.8703], ["O", 0.4379, 0.0576, 0.6814], ["O", 0.185, 0.784, 0.7484], ["Si", 0.8337, 0.7265, 0.5172], ["O", 0.169, 0.6842, 0.976], ["Si", 0.1414, 0.4454, 0.8249], ["O", 0.7998, 0.7557, 0.8093], ["O", 0.1398, 0.275, 0.4945], ["O", 0.3335, 0.1449, 0.8317], ["Si", 0.3216, 0.0539, 0.6512], ["O", 0.3842, 0.2635, 0.9014], ["O", 0.2797, 0.8252, 0.467], ["O", 0.5901, 0.2937, 0.776], ["O", 0.6308, 0.8543, 0.7613], ["O", 0.9019, 0.0399, 0.9169], ["O", 0.6664, 0.9217, 0.839], ["O", 0.0994, 0.9135, 0.8136], ["O", 0.0429, 0.2048, 0.9462], ["O", 0.7321, 0.5388, 0.606], ["O", 0.2246, 0.3925, 0.7875], ["O", 0.6398, 0.111, 0.9775], ["Si", 0.771, 0.0892, 0.7336], ["O", 0.555, 0.1928, 0.8518], ["Si", 0.3659, 0.0381, 0.5562], ["Si", 0.11, 0.2196, 0.6618], ["O", 0.3931, 0.6132, 0.8592], ["Si", 0.9149, 0.8981, 0.9257], ["O", 0.5856, 0.1286, 0.4648], ["O", 0.5451, 0.4112, 0.6279], ["O", 0.6336, 0.6224, 0.8562], ["O", 0.3174, 0.0037, 0.9634], ["Si", 0.559, 0.7052, 0.5426], ["Si", 0.8075, 0.2391, 0.5299], ["O", 0.2838, 0.8247, 0.9148], ["Si", 0.1931, 0.5491, 0.5413], ["Si", 0.1512, 0.2099, 0.5383], ["O", 0.9314, 0.9574, 0.5991], ["O", 0.0701, 0.5033, 0.5191], ["Si", 0.4001, 0.4088, 0.4949], ["O", 0.9007, 0.0145, 0.7304], ["O", 0.0161, 0.1548, 0.6303], ["O", 0.9285, 0.4146, 0.4556], ["O", 0.2811, 0.1486, 0.5436], ["O", 0.1161, 0.8067, 0.6041], ["O", 0.8642, 0.4167, 0.9755], ["O", 0.4036, 0.4099, 0.7334], ["Si", 0.153, 0.6789, 0.716], ["Si", 0.5869, 0.5437, 0.6112], ["O", 0.7002, 0.0707, 0.7765], ["Si", 0.5742, 0.045, 0.6633], ["O", 0.2283, 0.9441, 0.6591], ["Si", 0.8748, 0.3906, 0.853], ["Si", 0.2999, 0.4828, 0.7568], ["O", 0.4505, 0.2831, 0.5114], ["O", 0.428, 0.0208, 0.8944]]}, "structure_after_r2scan": {"lattice_angstrom": [[11.115, 0.0, 0.0], [0.0, 11.115, 0.0], [0.0, 0.0, 32.386]], "sites_fractional": [["Ga", 0.0454, 0.0203, 0.4164], ["Ga", 0.1905, 0.2596, 0.4437], ["Ga", 0.0089, 0.5091, 0.4193], ["Ga", 0.2089, 0.7231, 0.4267], ["Ga", 0.5094, 0.0373, 0.423], ["Ga", 0.8021, 0.2748, 0.4371], ["Ga", 0.4724, 0.4643, 0.4254], ["Ga", 0.772, 0.7798, 0.4289], ["P", 0.1202, 0.3692, 0.3839], ["As", 0.3597, 0.1415, 0.3873], ["P", 0.1271, 0.8638, 0.3802], ["As", 0.3724, 0.6228, 0.3882], ["P", 0.6341, 0.3641, 0.392], ["As", 0.8785, 0.1282, 0.3875], ["P", 0.6243, 0.8829, 0.3909], ["As", 0.8632, 0.6314, 0.3848], ["Ga", 0.0042, 0.2485, 0.3414], ["Ga", 0.2527, 0.0032, 0.3428], ["Ga", 0.9991, 0.7469, 0.3407], ["Ga", 0.2463, 0.498, 0.3437], ["Ga", 0.5061, 0.2443, 0.3447], ["Ga", 0.7459, 0.0026, 0.3437], ["Ga", 0.5023, 0.7472, 0.3447], ["Ga", 0.7364, 0.4957, 0.3442], ["P", 0.125, 0.125, 0.3003], ["As", 0.375, 0.375, 0.3003], ["P", 0.125, 0.625, 0.3003], ["As", 0.375, 0.875, 0.3003], ["P", 0.625, 0.125, 0.3003], ["As", 0.875, 0.375, 0.3003], ["P", 0.625, 0.625, 0.3003], ["As", 0.875, 0.875, 0.3003], ["Ga", 0.0044, 0.0, 0.2574], ["Ga", 0.2456, 0.25, 0.2574], ["Ga", 0.0044, 0.5, 0.2574], ["Ga", 0.2456, 0.75, 0.2574], ["Ga", 0.5044, 0.0, 0.2574], ["Ga", 0.7456, 0.25, 0.2574], ["Ga", 0.5044, 0.5, 0.2574], ["Ga", 0.7456, 0.75, 0.2574], ["P", 0.125, 0.375, 0.2145], ["As", 0.375, 0.125, 0.2145], ["P", 0.125, 0.875, 0.2145], ["As", 0.375, 0.625, 0.2145], ["P", 0.625, 0.375, 0.2145], ["As", 0.875, 0.125, 0.2145], ["P", 0.625, 0.875, 0.2145], ["As", 0.875, 0.625, 0.2145], ["Ga", 0.0044, 0.25, 0.1716], ["Ga", 0.2456, 0.0, 0.1716], ["Ga", 0.0044, 0.75, 0.1716], ["Ga", 0.2456, 0.5, 0.1716], ["Ga", 0.5044, 0.25, 0.1716], ["Ga", 0.7456, 0.0, 0.1716], ["Ga", 0.5044, 0.75, 0.1716], ["Ga", 0.7456, 0.5, 0.1716], ["P", 0.125, 0.125, 0.1287], ["As", 0.375, 0.375, 0.1287], ["P", 0.125, 0.625, 0.1287], ["As", 0.375, 0.875, 0.1287], ["P", 0.625, 0.125, 0.1287], ["As", 0.875, 0.375, 0.1287], ["P", 0.625, 0.625, 0.1287], ["As", 0.875, 0.875, 0.1287], ["Ga", 0.0039, 0.0031, 0.0848], ["Ga", 0.2411, 0.257, 0.0847], ["Ga", 0.0076, 0.4985, 0.0857], ["Ga", 0.2444, 0.7489, 0.0836], ["Ga", 0.5053, 0.9974, 0.0869], ["Ga", 0.7512, 0.2461, 0.0863], ["Ga", 0.5016, 0.5002, 0.0845], ["Ga", 0.7407, 0.7544, 0.0878], ["P", 0.1205, 0.3837, 0.0363], ["As", 0.3776, 0.1283, 0.0468], ["P", 0.1037, 0.8637, 0.0411], ["As", 0.3867, 0.6361, 0.0384], ["P", 0.6237, 0.3642, 0.0465], ["As", 0.8817, 0.1326, 0.0393], ["P", 0.6245, 0.8722, 0.0431], ["As", 0.8641, 0.6204, 0.0493], ["Ga", 0.9743, 0.2817, 0.991], ["Ga", 0.249, 0.9877, 0.0145], ["Ga", 0.9474, 0.7387, 0.9957], ["Ga", 0.233, 0.5368, 0.9995], ["Ga", 0.536, 0.2154, 0.0029], ["Ga", 0.7396, 0.0045, 0.0029], ["Ga", 0.5398, 0.7403, 0.9911], ["Ga", 0.726, 0.5053, 0.0069], ["Si", 0.4006, 0.3665, 0.9312], ["Si", 0.1887, 0.8572, 0.787], ["O", 0.1419, 0.5141, 0.5911], ["O", 0.3803, 0.1686, 0.7528], ["O", 0.8678, 0.9705, 0.8278], ["O", 0.819, 0.5091, 0.8246], ["O", 0.5716, 0.145, 0.6328], ["Si", 0.2844, 0.6356, 0.8209], ["O", 0.5473, 0.8871, 0.6472], ["O", 0.1087, 0.6091, 0.4455], ["O", 0.2774, 0.7799, 0.8167], ["O", 0.2466, 0.9806, 0.7692], ["Si", 0.6992, 0.7308, 0.7595], ["O", 0.8484, 0.8697, 0.973], ["O", 0.0928, 0.2936, 0.5737], ["Si", 0.4674, 0.28, 0.7399], ["Si", 0.9087, 0.4969, 0.9392], ["O", 0.766, 0.731, 0.7163], ["O", 0.4566, 0.983, 0.7983], ["Si", 0.0624, 0.3991, 0.6062], ["Si", 0.5249, 0.1683, 0.5123], ["Si", 0.9395, 0.8031, 0.6015], ["O", 0.007, 0.118, 0.7857], ["O", 0.4917, 0.4839, 0.481], ["O", 0.6548, 0.0359, 0.6965], ["Si", 0.1981, 0.7972, 0.6382], ["Si", 0.9408, 0.0793, 0.5873], ["O", 0.289, 0.8969, 0.5429], ["O", 0.6356, 0.6137, 0.9792], ["O", 0.8871, 0.2534, 0.8824], ["O", 0.8264, 0.152, 0.5694], ["Si", 0.4971, 0.5259, 0.8656], ["Si", 0.8625, 0.6652, 0.6851], ["Si", 0.9132, 0.458, 0.504], ["O", 0.0481, 0.0897, 0.8665], ["O", 0.8268, 0.8094, 0.4799], ["O", 0.3343, 0.7742, 0.6221], ["O", 0.8182, 0.2014, 0.7358], ["Si", 0.3462, 0.0719, 0.7877], ["O", 0.5066, 0.56, 0.5646], ["Si", 0.4065, 0.1423, 0.8713], ["O", 0.176, 0.6973, 0.6728], ["O", 0.5266, 0.792, 0.577], ["O", 0.5091, 0.4156, 0.8339], ["O", 0.8405, 0.3639, 0.5323], ["Si", 0.9641, 0.1505, 0.9035], ["O", 0.9873, 0.3804, 0.8279], ["Si", 0.5908, 0.2964, 0.8246], ["O", 0.812, 0.183, 0.4835], ["O", 0.6613, 0.7031, 0.5218], ["O", 0.2219, 0.1612, 0.6557], ["O", 0.8256, 0.819, 0.889], ["O", 0.1778, 0.5324, 0.7278], ["O", 0.2762, 0.4521, 0.9426], ["Si", 0.4807, 0.7759, 0.6237], ["Si", 0.289, 0.7782, 0.514], ["O", 0.7315, 0.3227, 0.6473], ["O", 0.9796, 0.6531, 0.7134], ["O", 0.8816, 0.7432, 0.5597], ["Si", 0.7143, 0.5997, 0.8217], ["Si", 0.3746, 0.9141, 0.9305], ["O", 0.1674, 0.0965, 0.4382], ["O", 0.4902, 0.4655, 0.9108], ["O", 0.8465, 0.4685, 0.8961], ["Si", 0.7836, 0.8651, 0.8443], ["O", 0.2827, 0.4581, 0.5269], ["O", 0.0901, 0.3476, 0.6522], ["O", 0.0479, 0.4461, 0.939], ["O", 0.4853, 0.8365, 0.949], ["O", 0.8422, 0.583, 0.5006], ["O", 0.7284, 0.3141, 0.8364], ["O", 0.6515, 0.6026, 0.7755], ["O", 0.3533, 0.0241, 0.6062], ["O", 0.8164, 0.531, 0.6748], ["O", 0.0456, 0.175, 0.7083], ["Si", 0.1564, 0.7411, 0.9302], ["Si", 0.5897, 0.2831, 0.6502], ["Si", 0.7968, 0.4486, 0.634], ["O", 0.9096, 0.6353, 0.9521], ["Si", 0.1618, 0.4827, 0.9112], ["O", 0.3234, 0.3684, 0.4501], ["O", 0.638, 0.2305, 0.5351], ["O", 0.0357, 0.0825, 0.5492], ["O", 0.2, 0.6775, 0.5343], ["Si", 0.0041, 0.0249, 0.8244], ["O", 0.8812, 0.7416, 0.6429], ["O", 0.5231, 0.6417, 0.6399], ["O", 0.4235, 0.7198, 0.5099], ["O", 0.447, 0.3246, 0.9745], ["O", 0.1485, 0.624, 0.9001], ["O", 0.9207, 0.4343, 0.6088], ["O", 0.0389, 0.8321, 0.928], ["Si", 0.5935, 0.9506, 0.7954], ["Si", 0.9472, 0.127, 0.7403], ["O", 0.3465, 0.5748, 0.7806], ["O", 0.5419, 0.271, 0.6972], ["O", 0.4717, 0.0525, 0.5368], ["O", 0.1483, 0.5769, 0.8215], ["O", 0.1812, 0.4016, 0.8711], ["O", 0.4117, 0.0395, 0.6819], ["O", 0.1503, 0.769, 0.7499], ["Si", 0.8059, 0.7137, 0.5177], ["O", 0.16, 0.6773, 0.9762], ["Si", 0.121, 0.4306, 0.8258], ["O", 0.7781, 0.7434, 0.8103], ["O", 0.1142, 0.2627, 0.4945], ["O", 0.3122, 0.1315, 0.8322], ["Si", 0.2955, 0.0385, 0.6516], ["O", 0.3676, 0.2537, 0.9015], ["O", 0.2506, 0.8199, 0.4688], ["O", 0.5692, 0.2852, 0.7752], ["O", 0.6062, 0.8383, 0.7628], ["O", 0.8874, 0.0295, 0.9177], ["O", 0.6462, 0.9096, 0.84], ["O", 0.0788, 0.9028, 0.8154], ["O", 0.0273, 0.197, 0.9459], ["O", 0.7037, 0.5215, 0.6048], ["O", 0.2033, 0.3769, 0.7885], ["O", 0.635, 0.1081, 0.9786], ["Si", 0.745, 0.0724, 0.7328], ["O", 0.5349, 0.1826, 0.8505], ["Si", 0.3408, 0.0259, 0.5566], ["Si", 0.0845, 0.2041, 0.6613], ["O", 0.374, 0.6013, 0.8588], ["Si", 0.9017, 0.8875, 0.9259], ["O", 0.5618, 0.1225, 0.4663], ["O", 0.5172, 0.394, 0.6271], ["O", 0.6151, 0.612, 0.858], ["O", 0.3045, 0.9953, 0.9638], ["Si", 0.5301, 0.6893, 0.5416], ["Si", 0.7822, 0.2291, 0.5297], ["O", 0.2721, 0.8162, 0.9152], ["Si", 0.1686, 0.5375, 0.5417], ["Si", 0.125, 0.1955, 0.5379], ["O", 0.9037, 0.9435, 0.5994], ["O", 0.0456, 0.4926, 0.5196], ["Si", 0.3807, 0.3999, 0.4963], ["O", 0.875, 0.9979, 0.7304], ["O", 0.9912, 0.1382, 0.6301], ["O", 0.9112, 0.4061, 0.4555], ["O", 0.2551, 0.1359, 0.5444], ["O", 0.0861, 0.7915, 0.6054], ["O", 0.8527, 0.4105, 0.9767], ["O", 0.3776, 0.3926, 0.7329], ["Si", 0.1231, 0.6628, 0.717], ["Si", 0.5585, 0.5266, 0.6101], ["O", 0.6748, 0.0557, 0.7761], ["Si", 0.5472, 0.0268, 0.6629], ["O", 0.2009, 0.9298, 0.6596], ["Si", 0.8546, 0.3797, 0.854], ["Si", 0.2759, 0.4668, 0.7568], ["O", 0.4246, 0.2728, 0.5141], ["O", 0.4134, 0.0126, 0.8947]]}, "definitions": "The barrier for holes is the channel's valence edge less the insulator's, and that for electrons is the insulator's conduction edge less the channel's. By our own rule, the glass's valence edge passes over one filled level for every 20 anions, which in oxides usually puts it 0.2 to 0.7 eV under the highest, and with nitrogen can put it further. Its conduction edge passes over up to as many empty levels that are spread over fewer than ten atoms.", "run_times": ["r²SCAN and HSE06 on the channel's crystal in our DFT code (8 atoms): 49 s on 16 vCPUs (AMD EPYC).", "melt, quench and vibrations of the glass with PET-MAD, 6 runs (117 atoms): 2,438 to 2,602 s each on 4 vCPUs (AMD EPYC).", "r²SCAN relaxation of the glass in our DFT code, 6 runs (117 atoms): 114 to 294 s each on 16 vCPUs (AMD EPYC, Intel Xeon).", "levels of the glass in our DFT code, once with HSE06 and twice with dielectric-dependent PBE0, 6 runs (117 atoms): 205 to 374 s each on 16 vCPUs (AMD EPYC, Intel Xeon).", "melt and quench of the insulator on the channel with PET-MAD, 10 runs (241 atoms): 637 to 1,787 s each on 16 vCPUs (AMD EPYC, Intel Xeon).", "r²SCAN relaxation of the stack in our DFT code, 10 runs (241 atoms): 164 to 292 s each on 16 vCPUs (AMD EPYC, Intel Xeon)."]}